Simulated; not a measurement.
{"formula": "Fr2RbYbCl6", "space_group": "Fm-3m", "property": "electric field gradients and quadrupole couplings", "method": {"name": "r²SCAN+rVV10", "program": "dft", "known_error": "In our tests on 74 crystals, none a known magnet or with a U, 83 quadrupole couplings lay typically 10% from the measured ones, but small ones can be far off, and in four salts with nearly degenerate d orbitals Fe's Mössbauer splittings were mostly 1.6 to 3 times too large."}, "notes": ["The gradients are for atoms at rest. Vzz is the tensor's principal value of largest size. A coupling is the size of eQVzz/h, for the isotope's tabulated quadrupole moment Q (Stone, IAEA, INDC(NDS)-0833, 2021).", "Spin–orbit coupling is left out, which can move the gradients at and beside Yb. In our tests it moved some heavy elements' by next to nothing, and Bi's in Bi₂Se₃ by over half.", "We haven't compared a gradient at Fr with measurement, so the known error doesn't cover it.", "The gradients are those of the magnetic state, whose order, uneven filling of the orbitals or slight distortion can give a site a gradient or an asymmetry that the structure's symmetry forbids. Where it makes a site's atoms differ, the largest is given. An NQR line leaves out the hyperfine field of that order, which would split it.", "The remaining notes are on the crystal's structure and ground state.", "Nearly all the compounds of Fr from which the hull is built are copies of like elements' compounds, so a missing competing phase is likelier than usual.", "r²SCAN binds trivalent Yb too weakly, by about 0.6 eV for each Yb atom beyond its usual error, and divalent YbCl₂ by 0.4, in our tests against measurement. It also puts Yb's filled 4f levels too high, which narrows the gap of a compound of divalent Yb or closes it.", "Beside the open 4f shell of trivalent Ce, Eu or Yb, the gap in r²SCAN+rVV10 usually opens at the 4f levels, and was 4 to 8 times too narrow in our tests on five oxides.", "With spin–orbit coupling a gap in r²SCAN+rVV10 is usually too narrow, so it needn't be nearer the real one than the gap without.", "r²SCAN+rVV10 can choose the wrong magnetic order, or give one to a crystal that really has none."], "caution": "The crystal's structure or ground state is in some doubt; see the notes after the results.", "structure": {"cell": {"a": 11.258}, "sites": [["Fr", "8c", 0.25, 0.25, 0.25], ["Rb", "4a", 0, 0, 0], ["Yb", "4b", 0.5, 0.5, 0.5], ["Cl", "24e", 0.2706, 0, 0]], "relaxed_in": "r²SCAN+rVV10", "starting_structure": "a guess, made by putting other elements into another crystal's structure, with its cell estimated from like compounds, by learned potentials and a fit to DFT's volumes"}, "values": {"sites": {"Fr": {"Vzz_1e21_V_per_m2": -0.76, "asymmetry": 0.0}, "Rb": {"Vzz_1e21_V_per_m2": 0.39, "asymmetry": 0.0, "isotope": "87Rb", "quadrupole_coupling_size_MHz": 1.25, "highest_NQR_line_MHz": 0.624}, "Yb": {"Vzz_1e21_V_per_m2": null}, "Cl": {"Vzz_1e21_V_per_m2": 2.9, "asymmetry": 0.24, "Vzz_axis": "towards a neighbouring Yb", "isotope": "35Cl", "quadrupole_coupling_size_MHz": 5.73, "highest_NQR_line_MHz": 2.89}}}, "ground_state": {"method": "r²SCAN+rVV10", "program": "dft", "energy_above_hull_meV_per_atom": 17, "magnetic_order": "ferromagnetic", "kind_of_order_is_decided_in_this_method": false}, "notes_on_the_results": {"notes": ["In 10²¹ V/m², Vzz comes out as −0.82 (asymmetry 0.00) at Yb. That isn't given as a value, since the f shell may be partly filled, and this calculation can't be relied on for which of its orbitals are filled.", "The remaining notes are on the crystal's structure and ground state.", "The magnetic order is undecided, since the lowest states are too close to rank with confidence. The spins lie 7.9 Å or more apart and hardly couple, so they would be paramagnetic at all but the lowest temperatures.", "A distortion to a lower symmetry strains the crystal by up to 1.5%, which is averaged out in the structure that is given."]}, "run_times": {"this_property": ["r²SCAN+rVV10 single point with electric field gradients, 2 runs (10 atoms, 5×5×5 k-mesh, spin-polarised): 98 s to 1.8 min each on 16 vCPUs (Intel Xeon).", "r²SCAN+rVV10 single point (10 atoms, 5×5×5 k-mesh, spin-polarised): 51 s on 16 vCPUs (Intel Xeon).", "Together these used 68 vCPU-minutes."]}}